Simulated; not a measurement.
{"formula": "Cu6CoO8", "space_group": "Fm-3m", "property": "band gap", "method": {"name": "HSE06, without phonons or spin–orbit coupling", "program": "dft", "known_error": "In our tests on 44 magnetic insulators of 3d metals, HSE06 missed the measured gap, mostly an edge of absorption, by 0.7 eV on average, and was usually too wide."}, "notes": ["Whether the gap is direct is judged in the zone of the magnetic cell, which is twice as large as the crystal's primitive cell and folds its bands.", "HSE06 can hold up moments and open a false gap in a compound that is really a metal, as many with one d electron or a mixed valence are.", "The remaining notes are on the crystal's structure and ground state.", "r²SCAN binds monovalent Cu in oxides too weakly against divalent Cu and the metal, by about 0.1 eV for each Cu atom in our test against measurement. So it makes Cu₂O unstable against CuO and Cu, though the real one is stable.", "r²SCAN+U can choose the wrong magnetic order, or give one to a crystal that really has none."], "caution": "The crystal's structure or ground state is in some doubt; see the notes after the results.", "values": {"band_gap_eV": 0.35, "gap_type": "indirect", "least_direct_gap_eV": 0.46, "sizes_of_the_largest_moments_within_atomic_spheres_μB": {"Co": 2.65, "Cu": 0.68, "O": 0.11}}, "structure": {"cell": {"a": 8.998}, "sites": [["Cu", "24d", 0, 0.25, 0.25], ["Co", "4a", 0, 0, 0], ["O", "32f", 0.141, 0.141, 0.141]], "relaxed_in": "r²SCAN+U (U = 2.3 eV on Co)", "starting_structure": "a calculated one, made by putting other elements into a structure from the Materials Project or the Crystallography Open Database and relaxing it with the learned potential PET-OMat"}, "ground_state": {"method": "r²SCAN+U", "program": "dft", "energy_above_hull_meV_per_atom": 35, "band_gap_eV": 0.0, "magnetic_order": "antiferromagnetic", "kind_of_order_is_decided_in_this_method": false}, "notes_on_the_results": {"notes": ["The remaining notes are on the crystal's structure and ground state.", "One compound that might be among its lowest competing phases, Cu₅Co₁₉O₃₂ (structure by analogy, space group R3m, with 56 atoms in its primitive cell), went uncalculated, so the energy above the hull may be too low.", "The magnetic order is undecided, since the orders that were compared may have ended in different structures or states.", "In its magnetic order, a distortion strains the crystal by up to 0.4% and shifts atoms by up to 0.04 Å, which is averaged out in the structure that is given.", "The crystal comes out as a metal with its U, which suits insulators: a U favours moments, and an order of charges or orbitals that would open a gap can be missed."]}, "run_times": {"this_property": ["HSE06 single point with band energies, 6 runs (30 atoms, 50 k-points, spin-polarised): from 3.5 min (bands at 11 k-points) to 4.2 min (bands at 5 k-points) on 32 vCPUs, summing to 24 min.", "PBEsol+U single point, 2 runs (30 atoms, 9 k-points, spin-polarised): 19 to 32 s each on 4 vCPUs (AMD EPYC).", "PBEsol+U search for the lowest filling of the orbitals (30 atoms, 9 k-points, spin-polarised, light settings): 3.3 min on 4 vCPUs (AMD EPYC).", "Together these used 13 vCPU-hours."]}}